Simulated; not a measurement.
{"formula": "EuPt2Si2", "space_group": "I4/mmm", "property": "Bader charges", "method": {"name": "r²SCAN, with Bader's analysis of the density", "program": "our DFT code", "known_error": "In our tests on over 100 crystals, our DFT code's and VASP's mean charges of an element differed by 0.01 e in the median, and by about 0.3 e at most, in perchlorates, where our DFT code's match a calculation with all the electrons."}, "notes": ["A Bader charge is not an oxidation state: in a salt it's usually smaller, and in an alloy it also counts how the atoms share the space.", "Our own script averages the atoms' charges, and gives any maximum of the density on a bond between two like atoms of a non-metal or metalloid to those atoms.", "Electrons between the atoms, as in an electride, count as an atom's unless the density has a maximum there.", "The values leave out spin–orbit coupling.", "The remaining notes are on the crystal's structure and ground state.", "A real form can lie above another if it is made at high pressure or temperature. DFT can also misrank two forms, as r²SCAN puts rutile above anatase, and hcp Co above bcc.", "r²SCAN puts Eu's filled 4f levels too high, which narrows the gap of a compound of divalent Eu or closes it, and its volume can be 5% too small. It also binds trivalent Eu too weakly, by about 0.6 eV for each Eu atom beyond its usual error, in our test against measurement.", "r²SCAN can choose the wrong magnetic order in a metal."], "caution": "The crystal's structure or ground state is in some doubt; see the notes after the results.", "structure": {"cell": {"a": 4.228, "c": 9.959}, "sites": [["Eu", "2a", 0, 0, 0], ["Pt", "4d", 0, 0.5, 0.25], ["Si", "4e", 0, 0, 0.3768]], "relaxed_in": "r²SCAN", "starting_structure": "a calculated one from the Materials Project"}, "values": {"mean_charges_e": {"Eu": 1.43, "Pt": -1.25, "Si": 0.53}, "mean_basin_volumes_Å3": {"Eu": 17.7, "Pt": 21.8, "Si": 13.8}}, "ground_state": {"method": "r²SCAN", "program": "our DFT code", "energy_above_hull_meV_per_atom": 73, "magnetic_order": "antiferromagnetic"}, "notes_on_the_results": {"notes": ["The remaining notes are on the crystal's structure and ground state.", "The crystal lies 73 meV per atom above another structure of this formula, one built by analogy with a form of LaPt₂Si₂, in space group P4/nmm."]}, "run_times": {"this_property": ["Our DFT code, r²SCAN single point with Bader charges (10 atoms, 486 k-points, spin-polarised): 85 s on 4 vCPUs (AMD EPYC)."]}}